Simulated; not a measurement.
{"formula": "Ca3BiP", "space_group": "P2/m", "property": "band gap", "method": {"name": "HSE06, without phonons or spin–orbit coupling, but for the values that name the coupling", "program": "dft", "known_error": "In our tests on 27 semiconductors to which it gave under 1 eV, HSE06 missed the measured gap by 0.2 eV on average."}, "notes": ["The change that spin–orbit coupling makes to the gap is from HSE06 made self-consistent with it.", "In our tests on 16 gaps under 4 eV, HSE06 with the coupling was 0.2 eV narrower than measured on average, and it can be 1 eV narrower in an ionic crystal."], "caution": "Some of these results are doubtful; see the notes after them.", "values": {"band_gap_eV": 0.11, "gap_type": "direct", "valence_top_at": "Γ", "conduction_bottom_at": "Γ", "least_direct_gap_eV": 0.11, "band_gap_with_spin_orbit_eV": 0.0}, "structure": {"cell": {"a": 6.742, "b": 5.383, "c": 8.355, "beta": 92.76}, "sites": [["Ca", "1a", 0, 0, 0], ["Ca", "1d", 0.5, 0, 0], ["Ca", "2m", 0.2278, 0, 0.3823], ["Ca", "2n", 0.2407, 0.5, 0.7622], ["Bi", "2n", 0.261, 0.5, 0.1693], ["P", "2m", 0.2208, 0, 0.7117]], "relaxed_in": "r²SCAN+rVV10", "starting_structure": "a calculated one from the Alexandria database"}, "ground_state": {"method": "r²SCAN+rVV10", "program": "dft", "energy_above_hull_meV_per_atom": 64, "band_gap_eV": 0.0, "band_gap_with_spin_orbit_eV": 0.0, "magnetic_order": "none"}, "notes_on_the_results": {"notes": ["With the coupling, any gap is under 0.05 eV.", "The remaining notes are on the crystal's structure and ground state.", "The crystal lies 64 meV per atom above another structure of this formula, one from OQMD in space group Pnma.", "The ground state's bands, in r²SCAN+rVV10, touch or overlap only slightly, and that functional can close a real gap."]}, "run_times": {"this_property": ["HSE06 single point with band energies, 10 runs (10 atoms): from 14 s (18 k-points, bands at 5 k-points) to 42 s (60 k-points, bands at 7 k-points) on 16 vCPUs, summing to 4.3 min.", "HSE06+SOC single point with band energies (10 atoms, 36 k-points, bands at 2 k-points): 1.7 min on 32 vCPUs (Intel Xeon).", "Together these used 2.0 vCPU-hours."]}}